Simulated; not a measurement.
{"formula": "CsPa(AsO4)2", "space_group": "P-3m1", "property": "refractive index and optical absorption", "method": {"name": "r²SCAN by independent particles, moved to HSE06's gap, without excitons, local fields, phonons or spin–orbit coupling", "program": "dft", "known_error": "In our tests on 54 crystals with direct gaps over 1.2 eV, it missed the refractive index measured below the gap by 3% on average, while Abbe numbers were about a quarter too high, and absorption near the edge was often only half the measured."}, "notes": ["If p, d or f levels of Pa form a band edge, spin–orbit coupling mixes them, which can brighten a weak or forbidden transition, though not one that parity forbids. r²SCAN misplaces the f levels of Pa, so the transitions from or to them are unreliable.", "The onsets share the error of HSE06's gap. In our three tests on gaps that end in an empty f level, HSE06 without spin–orbit coupling lay 0 to 1.1 eV above the measured optical gap.", "The remaining notes are on the crystal's structure and ground state.", "Few compounds of Pa have been made, so a missing competing phase is likelier than usual.", "Where empty 5f levels set the gap, that in r²SCAN can be far narrower than a hybrid functional's, and we haven't tested it against measurement.", "With spin–orbit coupling a gap in r²SCAN is usually too narrow, so it needn't be nearer the real one than the gap without."], "caution": "Some of these results are doubtful; see the notes after them.", "values": {"refractive_index_at_long_wavelengths": 1.65, "electronic_permittivity": 2.73, "refractive_index_at_589_nm": 1.67, "refractive_index_at_589_nm_by_polarisation": {"across c": 1.66, "along c": 1.71}, "birefringence_at_long_wavelengths": 0.044, "birefringence_at_589_nm": 0.046, "abbe_number": 39, "onset_of_direct_absorption_at_1_per_μm_eV": 5.23, "onset_above_band_gap_eV": 0.52, "onset_of_direct_absorption_at_10_per_μm_eV": 5.38, "direct_absorption_at_589_nm_per_μm": 0, "efficiency_of_an_ideal_solar_cell_0.5_μm_thick_by_direct_absorption_percent": 0.0}, "structure": {"cell": {"a": 5.707, "c": 8.817}, "sites": [["Cs", "1a", 0, 0, 0], ["Pa", "1b", 0, 0, 0.5], ["As", "2d", "1/3", "2/3", 0.2763], ["O", "2d", "1/3", "2/3", 0.0919], ["O", "6i", 0.1751, 0.8249, 0.3546]], "relaxed_in": "r²SCAN", "starting_structure": "a calculated one from the Alexandria database"}, "ground_state": {"method": "r²SCAN", "program": "dft", "energy_above_hull_meV_per_atom": 0, "magnetic_order": "none"}, "notes_on_the_results": {"notes": ["Every transition is moved up by 1.60 eV, which makes the least direct gap 4.72 eV, as in HSE06. That is also its band gap, to within 0.02 eV.", "The transition across r²SCAN's least direct gap, at Γ, is forbidden or nearly so: its Kane energy 2|p|²/m is under 0.01 eV. The first transition at that point whose mean Kane energy is 1 eV or more lies 1.89 eV higher.", "Direct absorption that is under 1 per μm, but can still matter in a thick piece, begins at the least direct gap of 4.72 eV.", "The polarisations' onsets lie close together: their spread, from where one reaches 1 per μm to where all do, is 0.01 eV.", "Up to 12 eV, the mean ε₂, smoothed by 0.1 eV, has peaks of 2.0 at 6.3 eV, 2.3 at 7.7 eV, 2.2 at 9.2 eV and 3.2 at 11.2 eV.", "Spin–orbit coupling, which is left out, narrows the least direct gap by 0.14 eV, and may move the onsets by as much."]}, "run_times": {"this_property": ["HSE06 single point with band energies (12 atoms, 36 k-points, bands at 3 k-points): 41 s on 16 vCPUs (AMD EPYC).", "r²SCAN single point with independent-particle optics (12 atoms, 100 k-points, 110 bands, k·p interpolation between the k-points): 26 s on 4 vCPUs (AMD EPYC).", "r²SCAN single point with independent-particle optics (12 atoms, 100 k-points, 1 k-point for the optics, 35 empty bands): 10 s on 4 vCPUs (AMD EPYC).", "Together these used 13 vCPU-minutes."]}}